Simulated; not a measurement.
{"formula": "RbCdF3", "space_group": "R-3c", "property": "electric field gradients and quadrupole couplings", "method": {"name": "r²SCAN", "program": "dft", "known_error": "In our tests on 74 crystals, 83 quadrupole couplings of various elements lay typically 10% from the measured ones, and within 25% four times in five, though small ones can be far off."}, "notes": ["The gradients are for atoms at rest. Vzz is the tensor's principal value of largest size. A coupling is the size of eQVzz/h, for the isotope's tabulated quadrupole moment Q (Stone, IAEA, INDC(NDS)-0833, 2021).", "The remaining notes are on the crystal's structure and ground state.", "The gap of a halide in r²SCAN is typically 25 to 35% too narrow, by our tests."], "structure": {"cell": {"a": 6.252, "c": 15.18}, "sites": [["Rb", "6a", 0, 0, 0.25], ["Cd", "6b", 0, 0, 0], ["F", "18e", 0.4673, 0, 0.25]], "relaxed_in": "r²SCAN", "starting_structure": "a calculated one from the Alexandria database"}, "values": {"sites": {"Rb": {"Vzz_1e21_V_per_m2": 0.75, "asymmetry": 0.0, "Vzz_axis": "along c", "isotope": "87Rb", "quadrupole_coupling_size_MHz": 2.41, "highest_NQR_line_MHz": 1.2}, "Cd": {"Vzz_1e21_V_per_m2": 0.54, "asymmetry": 0.0}, "F": {"Vzz_1e21_V_per_m2": 7.95, "asymmetry": 0.01}}}, "ground_state": {"method": "r²SCAN", "program": "dft", "energy_above_hull_meV_per_atom": 0, "magnetic_order": "none"}, "run_times": {"this_property": ["r²SCAN single point with electric field gradients (10 atoms, 6×6×6 k-mesh): 8 s on 4 vCPUs (Intel Xeon)."]}}